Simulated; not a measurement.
{"series": "Responses to fields and strains: ZrO2 with 1 Ba on cation sites and 1 anion vacancy, in a cell of 32 formula units, as a (001) film", "what_changes": "the strain", "about": "These values are gathered from the members' own records, and the series may have further members that aren't given here. A pair of members is compared in the methods that have both. The methods disagree on it if two put it in opposite orders, each by more than any stated margin, and it's otherwise too close to tell if one is within that margin. Signs are counted likewise. A percentage is null where the mean size is within the margin. Agreement between methods doesn't show that they're right.", "quantities": [{"quantity": "the polar phase's static permittivity normal to the film", "methods_and_checks": ["DFT, for one domain at 0 K, from structures that the learned potential PET-MAD proposed. Each functional has its own relaxations. Against measurements, the static permittivity of stress-free cells in r²SCAN+rVV10 had errors of −31 to +145% (8 values) in HfO2 and its alloys and −11 to +27% (6 values) in ZrO2 and its alloys."], "members": [{"member": "-3%", "r²SCAN+rVV10": 27.3, "r²SCAN": 27.6, "PBEsol": 28.1, "LDA": 27.3}, {"member": "-2%", "r²SCAN+rVV10": 27.0, "r²SCAN": 27.5, "PBEsol": 27.8, "LDA": 26.6}, {"member": "-1%", "r²SCAN+rVV10": 27.1, "r²SCAN": 27.8, "PBEsol": 27.9, "LDA": 26.5}, {"member": "0%", "r²SCAN+rVV10": 27.7, "r²SCAN": 28.6, "PBEsol": 28.5, "LDA": 26.8}, {"member": "1%", "r²SCAN+rVV10": 28.6, "r²SCAN": 29.8, "PBEsol": 29.5, "LDA": 27.4}, {"member": "2%", "r²SCAN+rVV10": 29.9, "r²SCAN": 31.4, "PBEsol": 31.0, "LDA": 28.4}, {"member": "3%", "r²SCAN+rVV10": 31.9, "PBEsol": 33.3, "LDA": 29.9}], "agreement": {"margin": 0.3, "all methods": {"on_each_member's_sign": {"agree": 7, "disagree": 0}, "on_each_pair's_order": {"agree": 14, "disagree": 1, "too_close_to_tell": 6}}, "PBEsol against r²SCAN+rVV10": {"on_each_member's_sign": {"agree": 7, "disagree": 0}, "on_each_pair's_order": {"agree": 18, "disagree": 0, "too_close_to_tell": 3}, "mean_difference": 0.943, "mean_absolute_difference_as_percent_of_the_mean_size": 3.3, "mean_absolute_difference_in_changes_between_members_as_percent_of_their_mean_size": 11.6}, "LDA against r²SCAN+rVV10": {"on_each_member's_sign": {"agree": 7, "disagree": 0}, "on_each_pair's_order": {"agree": 14, "disagree": 1, "too_close_to_tell": 6}, "mean_difference": -0.943, "mean_absolute_difference_as_percent_of_the_mean_size": 3.3, "mean_absolute_difference_in_changes_between_members_as_percent_of_their_mean_size": 40.7}, "r²SCAN against r²SCAN+rVV10": {"on_each_member's_sign": {"agree": 6, "disagree": 0}, "on_each_pair's_order": {"agree": 12, "disagree": 0, "too_close_to_tell": 3}, "mean_difference": 0.85, "mean_absolute_difference_as_percent_of_the_mean_size": 3.0, "mean_absolute_difference_in_changes_between_members_as_percent_of_their_mean_size": 42.8}}}, {"quantity": "the polar phase's e33, in C/m²", "methods_and_checks": ["DFT, for one domain at 0 K, from structures that the learned potential PET-MAD proposed. Each functional has its own relaxations. Signs are for an axis along the polarisation, as counted from the fluorite structure. This quantity wasn't checked against measurements in HfO2 or ZrO2."], "members": [{"member": "-3%", "r²SCAN+rVV10": -0.7, "r²SCAN": -0.43, "PBEsol": -0.66, "LDA": -1.08}, {"member": "-2%", "r²SCAN+rVV10": -1.04, "r²SCAN": -0.79, "PBEsol": -0.98, "LDA": -1.35}, {"member": "-1%", "r²SCAN+rVV10": -1.34, "r²SCAN": -1.11, "PBEsol": -1.25, "LDA": -1.59}, {"member": "0%", "r²SCAN+rVV10": -1.61, "r²SCAN": -1.42, "PBEsol": -1.52, "LDA": -1.81}, {"member": "1%", "r²SCAN+rVV10": -1.89, "r²SCAN": -1.75, "PBEsol": -1.8, "LDA": -2.03}, {"member": "2%", "r²SCAN+rVV10": -2.18, "r²SCAN": -2.13, "PBEsol": -2.11, "LDA": -2.26}, {"member": "3%", "r²SCAN+rVV10": -2.55, "PBEsol": -2.53, "LDA": -2.53}], "agreement": {"margin": 0.015, "all methods": {"on_each_member's_sign": {"agree": 7, "disagree": 0}, "on_each_pair's_order": {"agree": 21, "disagree": 0}}, "PBEsol against r²SCAN+rVV10": {"on_each_member's_sign": {"agree": 7, "disagree": 0}, "on_each_pair's_order": {"agree": 21, "disagree": 0}, "mean_difference": 0.0657, "mean_absolute_difference_as_percent_of_the_mean_size": 4.1, "mean_absolute_difference_in_changes_between_members_as_percent_of_their_mean_size": 4.1}, "LDA against r²SCAN+rVV10": {"on_each_member's_sign": {"agree": 7, "disagree": 0}, "on_each_pair's_order": {"agree": 21, "disagree": 0}, "mean_difference": -0.191, "mean_absolute_difference_as_percent_of_the_mean_size": 12.2, "mean_absolute_difference_in_changes_between_members_as_percent_of_their_mean_size": 21.1}, "r²SCAN against r²SCAN+rVV10": {"on_each_member's_sign": {"agree": 6, "disagree": 0}, "on_each_pair's_order": {"agree": 15, "disagree": 0}, "mean_difference": 0.188, "mean_absolute_difference_as_percent_of_the_mean_size": 12.9, "mean_absolute_difference_in_changes_between_members_as_percent_of_their_mean_size": 14.4}}}, {"quantity": "the polar phase's d33 with its plane clamped, in pm/V", "methods_and_checks": ["DFT, for one domain at 0 K, from structures that the learned potential PET-MAD proposed. Each functional has its own relaxations. Signs are for an axis along the polarisation, as counted from the fluorite structure. This quantity wasn't checked against measurements in HfO2 or ZrO2."], "members": [{"member": "-3%", "r²SCAN+rVV10": -1.84, "r²SCAN": -1.12, "PBEsol": -1.78, "LDA": -2.8}, {"member": "-2%", "r²SCAN+rVV10": -2.8, "r²SCAN": -2.09, "PBEsol": -2.69, "LDA": -3.62}, {"member": "-1%", "r²SCAN+rVV10": -3.69, "r²SCAN": -3.02, "PBEsol": -3.56, "LDA": -4.39}, {"member": "0%", "r²SCAN+rVV10": -4.6, "r²SCAN": -4.01, "PBEsol": -4.48, "LDA": -5.18}, {"member": "1%", "r²SCAN+rVV10": -5.6, "r²SCAN": -5.12, "PBEsol": -5.51, "LDA": -6.06}, {"member": "2%", "r²SCAN+rVV10": -6.75, "r²SCAN": -6.62, "PBEsol": -6.76, "LDA": -7.07}, {"member": "3%", "note": "Its own record lists a doubt. The polar phase's softest strain has a modulus of 37 GPa in r²SCAN+rVV10, 32 GPa in PBEsol and 53 GPa in LDA, so the constants d that involve it are uncertain.", "r²SCAN+rVV10": -8.67, "PBEsol": -9.14, "LDA": -8.35}], "agreement": {"margin": 0.05, "all methods": {"on_each_member's_sign": {"agree": 7, "disagree": 0}, "on_each_pair's_order": {"agree": 21, "disagree": 0}}, "PBEsol against r²SCAN+rVV10": {"on_each_member's_sign": {"agree": 7, "disagree": 0}, "on_each_pair's_order": {"agree": 21, "disagree": 0}, "mean_difference": 0.00429, "mean_absolute_difference_as_percent_of_the_mean_size": 2.9, "mean_absolute_difference_in_changes_between_members_as_percent_of_their_mean_size": 7.0}, "LDA against r²SCAN+rVV10": {"on_each_member's_sign": {"agree": 7, "disagree": 0}, "on_each_pair's_order": {"agree": 21, "disagree": 0}, "mean_difference": -0.503, "mean_absolute_difference_as_percent_of_the_mean_size": 12.3, "mean_absolute_difference_in_changes_between_members_as_percent_of_their_mean_size": 16.8}, "r²SCAN against r²SCAN+rVV10": {"on_each_member's_sign": {"agree": 6, "disagree": 0}, "on_each_pair's_order": {"agree": 15, "disagree": 0}, "mean_difference": 0.55, "mean_absolute_difference_as_percent_of_the_mean_size": 13.1, "mean_absolute_difference_in_changes_between_members_as_percent_of_their_mean_size": 11.0}}}, {"quantity": "the tetragonal phase's static permittivity normal to the film, with its fourfold axis along the film's normal", "methods_and_checks": ["DFT, for one domain at 0 K, from structures that the learned potential PET-MAD proposed. Each functional has its own relaxations. Against measurements, the static permittivity of stress-free cells in r²SCAN+rVV10 had errors of −31 to +145% (8 values) in HfO2 and its alloys and −11 to +27% (6 values) in ZrO2 and its alloys."], "members": [{"member": "-3%", "r²SCAN+rVV10": 20.3, "r²SCAN": 20.6, "PBEsol": 22.2, "LDA": 22.2}, {"member": "-2%", "note": "In r²SCAN the tetragonal cell has distorted with the cell's own period, and only 74% of the Hf and Zr that could have eight bonds keep them. That can halve its permittivity. The other methods are in a less distorted form.", "r²SCAN+rVV10": 20.9, "r²SCAN": 21.0, "PBEsol": 22.8, "LDA": 22.7}], "agreement": {"margin": 0.2, "all methods": {"on_each_member's_sign": {"agree": 2, "disagree": 0}, "on_each_pair's_order": {"agree": 1, "disagree": 0}}, "r²SCAN against r²SCAN+rVV10": {"on_each_member's_sign": {"agree": 2, "disagree": 0}, "on_each_pair's_order": {"agree": 1, "disagree": 0}, "mean_difference": 0.2, "mean_absolute_difference_as_percent_of_the_mean_size": 1.0, "mean_absolute_difference_in_changes_between_members_as_percent_of_their_mean_size": 33.3}, "PBEsol against r²SCAN+rVV10": {"on_each_member's_sign": {"agree": 2, "disagree": 0}, "on_each_pair's_order": {"agree": 1, "disagree": 0}, "mean_difference": 1.9, "mean_absolute_difference_as_percent_of_the_mean_size": 9.2, "mean_absolute_difference_in_changes_between_members_as_percent_of_their_mean_size": 0.0}, "LDA against r²SCAN+rVV10": {"on_each_member's_sign": {"agree": 2, "disagree": 0}, "on_each_pair's_order": {"agree": 1, "disagree": 0}, "mean_difference": 1.85, "mean_absolute_difference_as_percent_of_the_mean_size": 9.0, "mean_absolute_difference_in_changes_between_members_as_percent_of_their_mean_size": 16.7}}}, {"quantity": "the monoclinic phase's static permittivity normal to the film, with its long axis (when stress-free) along the film's normal and its twofold axis in the film's plane", "methods_and_checks": ["DFT, for one domain at 0 K, from structures that the learned potential PET-MAD proposed. Each functional has its own relaxations. Against measurements, the static permittivity of stress-free cells in r²SCAN+rVV10 had errors of −31 to +145% (8 values) in HfO2 and its alloys and −11 to +27% (6 values) in ZrO2 and its alloys."], "members": [{"member": "-3%", "r²SCAN+rVV10": 16.8, "r²SCAN": 16.9, "PBEsol": 17.2, "LDA": 16.4}, {"member": "-2%", "r²SCAN+rVV10": 16.7, "r²SCAN": 16.9, "PBEsol": 17.2, "LDA": 16.3}, {"member": "-1%", "r²SCAN+rVV10": 16.8, "r²SCAN": 17.1, "PBEsol": 17.3, "LDA": 16.3}, {"member": "0%", "r²SCAN+rVV10": 17.0, "r²SCAN": 17.5, "PBEsol": 17.6, "LDA": 16.5}, {"member": "1%", "r²SCAN+rVV10": 17.5, "r²SCAN": 18.1, "PBEsol": 18.2, "LDA": 16.9}], "agreement": {"margin": 0.2, "all methods": {"on_each_member's_sign": {"agree": 5, "disagree": 0}, "on_each_pair's_order": {"agree": 4, "disagree": 0, "too_close_to_tell": 6}}, "r²SCAN against r²SCAN+rVV10": {"on_each_member's_sign": {"agree": 5, "disagree": 0}, "on_each_pair's_order": {"agree": 5, "disagree": 0, "too_close_to_tell": 5}, "mean_difference": 0.34, "mean_absolute_difference_as_percent_of_the_mean_size": 2.0, "mean_absolute_difference_in_changes_between_members_as_percent_of_their_mean_size": 72.2}, "PBEsol against r²SCAN+rVV10": {"on_each_member's_sign": {"agree": 5, "disagree": 0}, "on_each_pair's_order": {"agree": 5, "disagree": 0, "too_close_to_tell": 5}, "mean_difference": 0.54, "mean_absolute_difference_as_percent_of_the_mean_size": 3.2, "mean_absolute_difference_in_changes_between_members_as_percent_of_their_mean_size": 38.9}, "LDA against r²SCAN+rVV10": {"on_each_member's_sign": {"agree": 5, "disagree": 0}, "on_each_pair's_order": {"agree": 4, "disagree": 0, "too_close_to_tell": 6}, "mean_difference": -0.48, "mean_absolute_difference_as_percent_of_the_mean_size": 2.8, "mean_absolute_difference_in_changes_between_members_as_percent_of_their_mean_size": 27.8}}}, {"quantity": "the tetragonal phase's static permittivity normal to the film, with its fourfold axis in the film's plane", "methods_and_checks": ["DFT, for one domain at 0 K, from structures that the learned potential PET-MAD proposed. Each functional has its own relaxations. Against measurements, the static permittivity of stress-free cells in r²SCAN+rVV10 had errors of −31 to +145% (8 values) in HfO2 and its alloys and −11 to +27% (6 values) in ZrO2 and its alloys."], "members": [{"member": "-1%", "note": "Its own record lists a doubt. The tetragonal phase's ions don't respond linearly to fields of ±1 MV/cm in r²SCAN+rVV10, so its linear values may hold only for much smaller ones.", "r²SCAN+rVV10": 61.3, "r²SCAN": 65.1, "PBEsol": 65.6, "LDA": 56.5}, {"member": "0%", "note": "In r²SCAN and PBEsol the tetragonal cell has distorted with the cell's own period, and only 44 to 77% of the Hf and Zr that could have eight bonds keep them. That can halve its permittivity. The tetragonal phase's ions don't respond linearly to fields of ±1 MV/cm in r²SCAN+rVV10, so its linear values may hold only for much smaller ones. The tetragonal phase's atoms moved further after its cell was relaxed, which leaves a stress of 0.4 GPa in PBEsol.", "r²SCAN+rVV10": 66.5, "r²SCAN": 44.9, "PBEsol": 58.0, "LDA": 59.3}, {"member": "1%", "note": "In every method the tetragonal cell has distorted with the cell's own period, and only 18 to 52% of the Hf and Zr that could have eight bonds keep them. That can halve its permittivity. The tetragonal phase's ions don't respond linearly to fields of ±1 MV/cm in r²SCAN+rVV10, so its linear values may hold only for much smaller ones.", "r²SCAN+rVV10": 46.0, "r²SCAN": 41.8, "PBEsol": 39.0, "LDA": 48.0}], "agreement": {"margin": 0.6, "all methods": {"on_each_member's_sign": {"agree": 3, "disagree": 0}, "on_each_pair's_order": {"agree": 2, "disagree": 1}}, "r²SCAN against r²SCAN+rVV10": {"on_each_member's_sign": {"agree": 3, "disagree": 0}, "on_each_pair's_order": {"agree": 2, "disagree": 1}, "mean_difference": -7.33, "mean_absolute_difference_as_percent_of_the_mean_size": 17.0, "mean_absolute_difference_in_changes_between_members_as_percent_of_their_mean_size": 123.9}, "PBEsol against r²SCAN+rVV10": {"on_each_member's_sign": {"agree": 3, "disagree": 0}, "on_each_pair's_order": {"agree": 2, "disagree": 1}, "mean_difference": -3.73, "mean_absolute_difference_as_percent_of_the_mean_size": 11.4, "mean_absolute_difference_in_changes_between_members_as_percent_of_their_mean_size": 62.4}, "LDA against r²SCAN+rVV10": {"on_each_member's_sign": {"agree": 3, "disagree": 0}, "on_each_pair's_order": {"agree": 3, "disagree": 0}, "mean_difference": -3.33, "mean_absolute_difference_as_percent_of_the_mean_size": 8.1, "mean_absolute_difference_in_changes_between_members_as_percent_of_their_mean_size": 44.9}}}, {"quantity": "the monoclinic phase's static permittivity normal to the film, with its long axis (when stress-free) in the film's plane and its twofold axis in the film's plane", "methods_and_checks": ["DFT, for one domain at 0 K, from structures that the learned potential PET-MAD proposed. Each functional has its own relaxations. Against measurements, the static permittivity of stress-free cells in r²SCAN+rVV10 had errors of −31 to +145% (8 values) in HfO2 and its alloys and −11 to +27% (6 values) in ZrO2 and its alloys."], "members": [{"member": "2%", "r²SCAN+rVV10": 22.2, "r²SCAN": 22.7, "PBEsol": 23.3, "LDA": 21.9}, {"member": "3%", "r²SCAN+rVV10": 22.2, "r²SCAN": 22.7, "PBEsol": 23.3, "LDA": 21.9}], "agreement": {"margin": 0.2, "all methods": {"on_each_member's_sign": {"agree": 2, "disagree": 0}, "on_each_pair's_order": {"agree": 0, "disagree": 0, "too_close_to_tell": 1}}, "r²SCAN against r²SCAN+rVV10": {"on_each_member's_sign": {"agree": 2, "disagree": 0}, "on_each_pair's_order": {"agree": 0, "disagree": 0, "too_close_to_tell": 1}, "mean_difference": 0.5, "mean_absolute_difference_as_percent_of_the_mean_size": 2.3, "mean_absolute_difference_in_changes_between_members_as_percent_of_their_mean_size": null}, "PBEsol against r²SCAN+rVV10": {"on_each_member's_sign": {"agree": 2, "disagree": 0}, "on_each_pair's_order": {"agree": 0, "disagree": 0, "too_close_to_tell": 1}, "mean_difference": 1.1, "mean_absolute_difference_as_percent_of_the_mean_size": 5.0, "mean_absolute_difference_in_changes_between_members_as_percent_of_their_mean_size": null}, "LDA against r²SCAN+rVV10": {"on_each_member's_sign": {"agree": 2, "disagree": 0}, "on_each_pair's_order": {"agree": 0, "disagree": 0, "too_close_to_tell": 1}, "mean_difference": -0.3, "mean_absolute_difference_as_percent_of_the_mean_size": 1.4, "mean_absolute_difference_in_changes_between_members_as_percent_of_their_mean_size": null}}}]}